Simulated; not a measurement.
{"formula": "Ba3TiMoO8", "space_group": "R3m", "property": "refractive index and optical absorption", "method": {"name": "r²SCAN by independent particles, moved to HSE06's gap, without excitons, local fields, phonons or spin–orbit coupling", "program": "dft", "known_error": "In our tests on 54 crystals with direct gaps over 1.2 eV, it missed the refractive index measured below the gap by 3% on average, while Abbe numbers were about a quarter too high, and absorption near the edge was often only half the measured."}, "notes": ["The onsets share the error of HSE06's gap. In our tests on 35 oxides of early transition metals to which it gave over 4 eV, HSE06's gap was always wider than the measured one, mostly an edge of absorption, by 1.0 eV on average.", "Coordinates of k are in the reciprocal axes of the conventional cell.", "The remaining notes are on the crystal's structure and ground state.", "In a wide-gap oxide of Ti, V, Nb, Ta, Mo or W, the gap in r²SCAN is typically 0 to 15% below the measured edge of absorption, by our tests."], "structure": {"cell": {"a": 5.944, "c": 21.41}, "sites": [["Ba", "3a", 0, 0, 0], ["Ba", "3a", 0, 0, 0.1879], ["Ba", "3a", 0, 0, 0.4036], ["Ti", "3a", 0, 0, 0.7929], ["Mo", "3a", 0, 0, 0.6058], ["O", "3a", 0, 0, 0.5238], ["O", "3a", 0, 0, 0.8774], ["O", "9b", 0.1649, 0.8351, 0.7623], ["O", "9b", 0.1705, 0.8295, 0.2991]], "relaxed_in": "r²SCAN", "starting_structure": "a calculated one from the Alexandria database"}, "values": {"refractive_index_at_long_wavelengths": 1.94, "electronic_permittivity": 3.78, "refractive_index_at_589_nm": 1.98, "refractive_index_at_589_nm_by_polarisation": {"across c": 1.98, "along c": 2.0}, "birefringence_at_long_wavelengths": 0.023, "birefringence_at_589_nm": 0.025, "abbe_number": 34, "onset_of_direct_absorption_at_1_per_μm_eV": 4.22, "onset_above_band_gap_eV": 0.06, "onset_of_direct_absorption_at_10_per_μm_eV": 5.76, "direct_absorption_at_589_nm_per_μm": 0, "efficiency_of_an_ideal_solar_cell_0.5_μm_thick_by_direct_absorption_percent": 0.0}, "ground_state": {"method": "r²SCAN", "program": "dft", "energy_above_hull_meV_per_atom": 21, "magnetic_order": "none"}, "notes_on_the_results": {"notes": ["Every transition is moved up by 1.04 eV, which makes the least direct gap 4.22 eV, as in HSE06. The band gap in HSE06 is 4.16 eV, and without phonons nothing is absorbed between the two.", "The transition across r²SCAN's least direct gap, at a point near k = (0.29, 0, 1.01), is weak: its Kane energy 2|p|²/m is 0.03 eV, as a mean over polarisations (0.02 across c and 0.06 along c). The first transition at that point whose mean Kane energy is 1 eV or more lies 2.38 eV higher.", "The polarisations' onsets lie close together: their spread, from where one reaches 1 per μm to where all do, is 0.01 eV.", "Up to 11 eV, the mean ε₂, smoothed, has peaks of 0.41 at 5.2 eV, 4.9 at 6.6 eV, 7.0 at 8.5 eV and 6.8 at 9.2 eV."]}, "run_times": {"this_property": ["HSE06 single point with band energies (13 atoms, 25 k-points, bands at 5 k-points): 26 s on 16 vCPUs (AMD EPYC).", "r²SCAN single point with independent-particle optics, 2 runs (13 atoms, 108 k-points): 31 s (1 k-point for the optics, 48 empty bands) and 9.2 min (70 empty bands) on 4 vCPUs (AMD EPYC).", "Together these used 46 vCPU-minutes."]}}